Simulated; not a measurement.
{"formula": "GeS", "space_group": "P2_12_12_1", "property": "band gap under pressure", "method": {"name": "r²SCAN, from cells of slightly less and more volume with the shape and atoms relaxed, at 0 K", "program": "dft", "known_error": "In our tests of r²SCAN on nine mostly stiff crystals without moments, the gap's dE/d ln V was on average 1.0 eV from the measured one and its dE/dP 7 meV per GPa, though a soft crystal's error per GPa can be many times that."}, "notes": ["The remaining notes are on the crystal's structure and ground state.", "The gap in r²SCAN is typically 20 to 30% too narrow, by our tests."], "caution": "Some of these results are doubtful; see the notes after them.", "values": {"gap_slope_with_pressure_meV_per_GPa": -69.2, "gap_slope_with_log_volume_eV": 1.48, "least_direct_gap_slope_with_log_volume_eV": 1.87, "hydrostatic_bulk_modulus_GPa": 21.4}, "measured": ["Measured on GeS (alpha-SnS type, Pnma): bulk modulus 40.7 GPa."], "structure": {"cell": {"a": 5.689, "b": 5.739, "c": 11.359}, "sites": [["Ge", "4a", 0.2309, 0.1453, 0.2509], ["Ge", "4a", 0.2343, 0.4844, 0.971], ["S", "4a", 0.1846, 0.5803, 0.2615], ["S", "4a", 0.1886, 0.8989, 0.544]], "relaxed_in": "r²SCAN", "starting_structure": "a calculated one from the Alexandria database"}, "ground_state": {"method": "r²SCAN", "program": "dft", "energy_above_hull_meV_per_atom": 95, "band_gap_eV": 1.38, "magnetic_order": "none"}, "notes_on_the_results": {"notes": ["With 2% less and more volume (steps of 0.02 in ln V), and the shape and atoms relaxed, the pressure changes by +0.45 and −0.41 GPa, which is a bulk modulus of 21.4 GPa. Each 1% of volume changes a by 0.30%, b by 0.32% and c by 0.38%.", "The r²SCAN gap changes by −28 meV when squeezed and by +31 meV when stretched, so dE/d ln V is 1.48 eV and dE/dP is −69.2 meV per GPa.", "The least direct gap changes by −35 meV when squeezed and by +39 meV when stretched, so its dE/d ln V is 1.87 eV and its dE/dP is −87.3 meV per GPa.", "In this method a strain lowers the structure's energy, so it is mechanically unstable, and these results are for it with its symmetry kept.", "The remaining notes are on the crystal's structure and ground state.", "Another structure of this formula, a measured one (COD 2107064) in space group Pnma, whose strongest bonds, judged by their lengths, form layers, lies 51 meV per atom below the crystal."]}, "run_times": {"this_property": ["r²SCAN relaxation in a fixed cell, 6 runs (16 atoms, 100 k-points): from 11 s (1 step) to 28 s (6 steps) on 16 vCPUs (AMD EPYC), summing to 2.2 min.", "r²SCAN single point with band energies, 3 runs (16 atoms, 24 k-points, bands at 32 k-points): 28 to 29 s each on 4 vCPUs (AMD EPYC), summing to 85 s.", "Together these used 41 vCPU-minutes."]}}